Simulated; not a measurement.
{"formula": "NaHg2F5", "space_group": "Cmcm", "property": "refractive index and optical absorption", "method": {"name": "r²SCAN by independent particles, moved to HSE06's gap, without excitons, local fields, phonons or spin–orbit coupling", "program": "dft", "known_error": "In our tests on 54 crystals with direct gaps over 1.2 eV, it missed the refractive index measured below the gap by 3% on average, while Abbe numbers were about a quarter too high, and absorption near the edge was often only half the measured."}, "notes": ["If p, d or f levels of Hg form a band edge, spin–orbit coupling mixes them, which can brighten a weak or forbidden transition, though not one that parity forbids, and can shrink the spread between polarisations.", "The onsets share the error of HSE06's gap. In our tests on 150 semiconductors to which it gave 1 to 4 eV, HSE06 missed the measured gap by 0.3 eV on average, and was up to about 1 eV too narrow in ionic ones.", "The remaining notes are on the crystal's structure and ground state.", "The gap of a halide in r²SCAN is typically 25 to 35% too narrow, by our tests.", "With spin–orbit coupling a gap in r²SCAN is usually too narrow, so it needn't be nearer the real one than the gap without."], "caution": "Some of these results are doubtful; see the notes after them.", "structure": {"cell": {"a": 4.365, "b": 11.677, "c": 11.179}, "sites": [["Na", "4c", 0, 0.1891, 0.25], ["Hg", "8f", 0, 0.1367, 0.5685], ["F", "4c", 0, 0.7729, 0.25], ["F", "8f", 0, 0.051, 0.113], ["F", "8f", 0, 0.2954, 0.0736]], "relaxed_in": "r²SCAN", "starting_structure": "a calculated one from the Alexandria database"}, "values": {"refractive_index_at_long_wavelengths": 1.56, "electronic_permittivity": 2.43, "refractive_index_at_589_nm": 1.59, "refractive_index_at_589_nm_by_polarisation": {"along a": 1.58, "along b": 1.59, "along c": 1.59}, "birefringence_at_long_wavelengths": 0.017, "birefringence_at_589_nm": 0.017, "abbe_number": 29, "onset_of_direct_absorption_at_1_per_μm_eV": 4.22, "onset_above_band_gap_eV": 1.01, "onset_of_direct_absorption_at_10_per_μm_eV": 5.01, "direct_absorption_at_589_nm_per_μm": 0, "efficiency_of_an_ideal_solar_cell_0.5_μm_thick_by_direct_absorption_percent": 0.2}, "ground_state": {"method": "r²SCAN", "program": "dft", "energy_above_hull_meV_per_atom": 48, "magnetic_order": "none"}, "notes_on_the_results": {"notes": ["Every transition is moved up by 1.31 eV, which makes the least direct gap 3.49 eV, as in HSE06. The band gap in HSE06 is 3.21 eV, and without phonons nothing is absorbed between the two.", "The transition across r²SCAN's least direct gap, at Γ, is forbidden or nearly so: its Kane energy 2|p|²/m is under 0.01 eV. The first transition at that point whose mean Kane energy is 1 eV or more lies 0.98 eV higher.", "Direct absorption that is under 1 per μm, but can still matter in a thick piece, begins at the least direct gap of 3.49 eV.", "Some polarisation reaches 1 per μm at 3.91 eV, and at 4.35 eV all of them do, a spread of 0.44 eV. By axis, it is first reached at 4.35 eV along a, 4.13 eV along b and 3.91 eV along c.", "Up to 10 eV, the mean ε₂, smoothed by 0.1 eV, has a peak of 1.4 at 7.0 eV.", "Spin–orbit coupling, which is left out, narrows the least direct gap by 0.12 eV, and may move the onsets by as much."]}, "run_times": {"this_property": ["HSE06 single point with band energies (16 atoms, 48 k-points, bands at 1 k-point): 21 s on 16 vCPUs (Intel Xeon).", "r²SCAN single point with independent-particle optics (16 atoms, 80 k-points, 40-point k-mesh for the optics, 141 bands, k·p interpolation between the k-points): 2.1 min on 4 vCPUs (Intel Xeon).", "r²SCAN single point with independent-particle optics (16 atoms, 80 k-points, 1 k-point for the optics, 25 empty bands): 35 s on 4 vCPUs (Intel Xeon).", "Together these used 16 vCPU-minutes."]}}